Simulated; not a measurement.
{"formula": "MgHTe", "space_group": "C2/m", "property": "refractive index and optical absorption", "method": {"name": "r²SCAN+rVV10 by independent particles, moved to HSE06's gap, without excitons, local fields, phonons or spin–orbit coupling", "program": "dft", "known_error": "In our tests on 54 crystals with direct gaps over 1.2 eV, it missed the refractive index measured below the gap by 3% on average, while Abbe numbers were about a quarter too high, and absorption near the edge was often only half the measured."}, "notes": ["Local fields would lower the index and the absorption most for light polarised perpendicular to its layers. In our tests on four layered semiconductors, that index less the one within the layers was 0.2 to 0.6 too high, so a large birefringence may be half the real one, and a small one many times too small or of the wrong sign. If p, d or f levels of Te form a band edge, spin–orbit coupling mixes them, which can brighten a weak or forbidden transition, though not one that parity forbids.", "The onsets share the error of HSE06's gap. In our tests on 150 semiconductors to which it gave 1 to 4 eV, HSE06 missed the measured gap by 0.3 eV on average, and was up to about 1 eV too narrow in ionic ones.", "The remaining notes are on the crystal's structure and ground state.", "The gap in r²SCAN+rVV10 is typically 20 to 30% too narrow, by our tests.", "With spin–orbit coupling a gap in r²SCAN+rVV10 is usually too narrow, so it needn't be nearer the real one than the gap without."], "caution": "Some of these results are doubtful; see the notes after them.", "structure": {"cell": {"a": 8.068, "b": 4.648, "c": 8.211, "beta": 89.17}, "sites": [["Mg", "4i", 0.1654, 0, 0.1297], ["H", "4i", 0.4553, 0, 0.5119], ["Te", "4i", 0.169, 0, 0.7782]], "relaxed_in": "r²SCAN+rVV10", "starting_structure": "a calculated one from the Alexandria database"}, "values": {"refractive_index_at_long_wavelengths": 2.16, "electronic_permittivity": 4.67, "refractive_index_at_589_nm": 2.28, "refractive_index_at_589_nm_by_polarisation": {"at 10° from c": 2.22, "along b": 2.3, "at 11° from a": 2.32}, "birefringence_at_long_wavelengths": 0.083, "birefringence_at_589_nm": 0.104, "abbe_number": 14, "onset_of_direct_absorption_at_1_per_μm_eV": 3.86, "onset_above_band_gap_eV": 0.27, "onset_of_direct_absorption_at_10_per_μm_eV": 4.21, "direct_absorption_at_589_nm_per_μm": 0, "efficiency_of_an_ideal_solar_cell_0.5_μm_thick_by_direct_absorption_percent": 0.2}, "ground_state": {"method": "r²SCAN+rVV10", "program": "dft", "energy_above_hull_meV_per_atom": 61, "magnetic_order": "none"}, "notes_on_the_results": {"notes": ["Every transition is moved up by 0.23 eV, which makes the least direct gap 3.68 eV, as in HSE06. The band gap in HSE06 is 3.58 eV, and without phonons nothing is absorbed between the two.", "The transition across r²SCAN+rVV10's least direct gap, at Γ, is forbidden or nearly so: its Kane energy 2|p|²/m is under 0.01 eV. The first transition at that point whose mean Kane energy is 1 eV or more lies 0.48 eV higher.", "The polarisations' onsets lie close together: their spread, from where one reaches 1 per μm to where all do, is 0.02 eV.", "Up to 11 eV, the mean ε₂, smoothed by 0.1 eV, has peaks of 12 at 5.2 eV and 12 at 6.6 eV.", "Spin–orbit coupling, which is left out, narrows the least direct gap by 0.26 eV, and may move the onsets by as much."]}, "run_times": {"this_property": ["HSE06 single point with band energies (6 atoms, 36 k-points, bands at 7 k-points): 10 s on 16 vCPUs (Intel Xeon).", "r²SCAN+rVV10 single point with independent-particle optics (6 atoms, 108 k-points, 56 bands, k·p interpolation between the k-points): 55 s on 4 vCPUs (Intel Xeon).", "r²SCAN+rVV10 single point with independent-particle optics (6 atoms, 108 k-points, 1 k-point for the optics, 13 empty bands): 16 s on 4 vCPUs (Intel Xeon).", "Together these used 7.4 vCPU-minutes."]}}